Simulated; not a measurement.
{"material": "amorphous CaMgSi₂O₆", "defect": "Ti in place of Mg", "method": "These results are calculated by density functional theory, in the hybrid HSE06 unless a key names another functional. The film is modelled by 6 periodic cells, with no surface, which were chosen from 8 for a low energy, a wide gap and few dangling bonds. First the learned potential PET-MAD-S 1.6 quenched them from the melt at about 70 K/ps, with springs to keep hot anions from pairing. r²SCAN then aged each by keeping whichever of over 100 local disturbances lowered it, and r²SCAN+rVV10 relaxed it to zero stress. Plain r²SCAN then relaxed its atoms once more. Each site is a random Mg atom of a cell. The film only relaxes about the defect, and isn't melted or annealed with it, so an impurity that was there during growth may be bonded otherwise. Our plane-wave PAW DFT code relaxed each charge at fixed volume and spin, first in r²SCAN (500 eV) from distorted starts and from the neighbouring charges' structures, and then in HSE06 (450 eV) from the best of those, at the k-point (¼, ¼, ¼), with Γ too for the band edges. Spin–orbit coupling and zero-point motion are left out. Charged cells have Kumagai and Oba's correction, and vertical levels that of Gake et al., both in our own code, with the film's dielectric constants from perturbation theory in r²SCAN, at Γ in one to three of its cells.", "known_error": "In our tests, mostly on vacancies, H and main-group guests in oxides and nitrides, a site's thermodynamic level in HSE06 moved by 0.05 eV in VASP at the same structures (root mean square), by 0.2 in a cell four times as large, and by 0.2 with 60% more starts, which moved a mean of six sites by 0.1. Most hardly moved, and a few by 1 eV or more. Those starts moved HSE06's vertical levels by 0.4 eV, and formation energies in both HSE06 and r²SCAN by 0.2, apart from two sites in Si₃N₄. Where we compared them, HSE06's gaps of such cells lay from about 1.5 eV under measured ones (SiO₂ and AlN) to about 1 over (Nb₂O₅), so whether a level near an edge is in a real film's gap isn't settled.", "check_against_measurements": "In HSE06, eleven vertical levels in amorphous oxides were 0.9 eV from measured absorption, photoemission and detrapping energies (root mean square), which misses our bar of 0.6, though an absorption also has the attraction that these leave out. The error in a change was 1.2 eV, against 2.1 for predicting none. HSE06's thermodynamic levels in two silicate glasses failed against redox potentials in melts: under 80% of pairs were in order, and changes were worse than predicting none. A melt compensates each charge and these cells don't, and the errors follow the defect's charge, by about 1 eV for each unit.", "warnings": ["Some of these results are doubtful; see the notes after them."], "definitions": "A level is the Fermi level at which two relaxed charges are equal in energy, whatever barrier lies between them. A vertical level keeps the atoms of its first charge, and has no attraction between electron and hole. Each method's edges are its own highest filled and lowest empty levels of the same cell with nothing added. They can be tail states, and they and the film's own traps can lie on the miscoordinated atoms that a fast quench leaves. U is the level at which a charge gains an electron less that at which it loses one. It is given only at sites where every carrier is on or beside the defect, and the spin on the Ti changes in both steps with no bond between anions made or broken, so its mean needn't be the difference of the mean levels. A carrier counts as spread if under about half of it lies in a sphere of 15 atoms' volume. So small a cell can't hold a shallow, hydrogen-like state. A state with no unpaired electron is spin-restricted. Each method has its own state of each charge, which is the lowest that it found, except that one with a spread carrier has to be 0.7 eV lower to count, and one with a carrier trapped elsewhere 0.5 eV. Charges that weren't tried can be lower, as the film itself can trap further carriers. A bond is any contact within 0.45 Å of the covalent radii's sum that no third atom bridges at over 80°. Formation energies have the Fermi level at the method's own valence edge, and exchange atoms with ω-Ti and hcp Mg. They leave out what the glass itself gained, where undoing the defect shows a gain. If the Ti held all the change, its formal valence would be the charge plus 2. An atom's spin or share is that in its Voronoi cell.", "charges_tried": ["+2", "+1", "0", "−1"], "site": "3 of 6", "place_angstrom": [0.84, 6.33, 1.65], "bonds_of_the_Mg_that_was_there_in_r2scan": "O at 1.94, O at 1.95, O at 1.97, O at 2.01 Å", "the_host_cells_atoms_by_number_of_bonds_in_r2scan": {"Ca": {"5": 4, "6": 6, "7": 1}, "Mg": {"4": 4, "5": 7}, "O": {"2": 11, "3": 40, "4": 15}, "Si": {"4": 22}}, "structure_before_relaxing_made_from_the_r2scan_host": {"lattice_angstrom": [[11.622, -0.359, -0.259], [-0.357, 11.335, -0.173], [-0.255, -0.173, 10.969]], "positions_angstrom": {"Ca1": [0.54, 7.76, 4.65], "Ca2": [9.07, 4.69, 5.91], "Ca3": [0.15, 11.12, 7.17], "Ca4": [4.3, 0.24, 0.32], "Ca5": [9.19, 4.87, 10.16], "Ca6": [8.46, -0.28, 8.36], "Ca7": [4.48, 10.67, 4.6], "Ca8": [3.11, 3.06, 8.64], "Ca9": [10.81, -0.3, 0.75], "Ca10": [5.6, 4.56, 5.82], "Ca11": [0.74, 7.85, 9.9], "Mg12": [6.92, 0.76, 2.36], "Mg13": [5.61, 5.3, 9.33], "Mg14": [6.71, 1.48, 6.3], "Mg15": [8.2, 2.19, -0.37], "Mg16": [2.8, 6.15, 7.82], "Mg17": [4.06, 7.84, -0.07], "Mg18": [9.56, 5.81, 2.97], "Mg19": [2.21, 0.41, 3.01], "Mg20": [8.25, 8.62, 2.65], "Mg21": [2.16, 2.06, 5.85], "O22": [10.85, 8.98, -0.15], "O23": [5.67, 7.03, 10.52], "O24": [8.73, 8.21, 6.89], "O25": [3.08, 7.79, 9.02], "O26": [7.26, 6.12, 6.03], "O27": [7.15, 4.01, 9.67], "O28": [8.58, 4.17, 3.78], "O29": [4.02, 3.49, 3.07], "O30": [1.01, 3.69, 1.82], "O31": [4.77, 8.19, 4.62], "O32": [6.48, -0.25, 0.69], "O33": [8.57, 9.26, 4.53], "O34": [7.12, 1.59, 8.7], "O35": [5.03, 1.04, 2.61], "O36": [-0.03, 4.59, 6.42], "O37": [8.9, 4.76, 1.36], "O38": [9.87, 7.63, 2.1], "O39": [11.11, 6.45, 0.07], "O40": [5.65, 2.38, 4.85], "O41": [10.99, 9.04, 5.62], "O42": [4.47, 6.4, 6.77], "O43": [5.17, 0.35, 6.9], "O44": [8.03, 2.24, 1.68], "O45": [9.67, 2.65, 9.95], "O46": [8.4, 9.96, 1.32], "O47": [2.32, 6.38, 0.35], "O48": [0.21, 3.33, 8.71], "O49": [1.51, 3.92, 4.4], "O50": [1.51, 7.89, 2.59], "O51": [1.84, 6.33, 5.78], "O52": [4.87, 5.84, 3.53], "O53": [2.81, 10.09, 3.13], "O54": [8.15, 0.1, 6.23], "O55": [9.63, 0.35, 4.06], "O56": [10.62, 0.55, 8.44], "O57": [4.43, 5.06, 0.99], "O58": [2.76, 9.29, 0.54], "O59": [6.45, 4.13, 2.27], "O60": [4.18, 7.98, 2.1], "O61": [7.07, -0.4, 3.93], "O62": [10.91, 2.46, 3.39], "O63": [8.41, 7.16, 10.77], "O64": [4.31, 1.4, 9.43], "O65": [8.61, 0.13, 10.57], "O66": [7.11, 9.23, 9.81], "O67": [0.49, 1.91, -0.14], "O68": [1.22, 9.38, 8.18], "O69": [0.41, 1.23, 5.52], "O70": [3.24, 1.35, 4.42], "O71": [2.52, 1.4, 1.35], "O72": [3.43, 8.89, 6.63], "O73": [-0.14, 5.52, 3.2], "O74": [3.64, 5.17, 9.47], "O75": [3.63, 10.36, 8.76], "O76": [2.55, 3.91, 6.66], "O77": [2.66, 0.96, 7.46], "O78": [0.99, 5.87, 8.55], "O79": [9.98, 4.96, 8.04], "O80": [2.27, 3.46, 10.8], "O81": [7.18, 6.83, 8.55], "O82": [0.27, 0.48, 2.98], "O83": [6.72, 7.58, 2.8], "O84": [6.11, 8.46, 6.8], "O85": [5.3, 3.73, 7.98], "O86": [9.81, 6.86, 4.77], "O87": [7.49, 3.29, 6.84], "Si88": [4.68, 7.89, 6.23], "Si89": [4.12, 0.47, 8.12], "Si90": [8.08, 10.86, 4.6], "Si91": [6.8, 3.13, 8.32], "Si92": [7.06, 7.61, 9.99], "Si93": [11.14, 0.91, 3.92], "Si94": [-0.14, 4.84, 8.08], "Si95": [2.72, 8.84, 2.12], "Si96": [10.9, 1.89, 9.28], "Si97": [2.79, 9.11, 8.15], "Si98": [9.58, 8.3, 5.47], "Si99": [7.32, 7.36, 7.0], "Si100": [10.15, 7.7, 0.5], "Si101": [3.21, 5.12, -0.06], "Si102": [1.65, 2.6, 0.78], "Si103": [4.53, 2.08, 3.73], "Si104": [0.33, 3.98, 3.28], "Si105": [5.23, 7.41, 3.24], "Si106": [8.06, 3.76, 2.3], "Si107": [7.54, 10.51, 0.08], "Si108": [4.97, 4.62, 2.44], "Si109": [1.49, 4.78, 5.79], "Ti110": [0.84, 6.33, 1.65]}}, "gap_in_hse06_ev": 5.66, "gap_in_r2scan_ev": 4.54, "levels": [{"charges": "+2/+1", "above_valence_edge_in_hse06_ev": 2.46, "below_conduction_edge_in_hse06_ev": 3.2, "above_valence_edge_in_r2scan_ev": 1.93}, {"charges": "+1/0", "above_valence_edge_in_hse06_ev": 4.05, "below_conduction_edge_in_hse06_ev": 1.61, "above_valence_edge_in_r2scan_ev": 3.25}, {"charges": "0/−1", "above_valence_edge_in_hse06_ev": 4.74, "below_conduction_edge_in_hse06_ev": 0.92, "above_valence_edge_in_r2scan_ev": 3.74}], "vertical_levels": [{"from_charge": "+2", "to_charge": "+1", "above_valence_edge_in_hse06_ev": 4.54, "below_conduction_edge_in_hse06_ev": 1.12}, {"from_charge": "+1", "to_charge": "+2", "above_valence_edge_in_hse06_ev": 0.47, "below_conduction_edge_in_hse06_ev": 5.19}, {"from_charge": "+1", "to_charge": "0", "above_valence_edge_in_hse06_ev": 5.56, "below_conduction_edge_in_hse06_ev": 0.1}, {"from_charge": "0", "to_charge": "+1", "above_valence_edge_in_hse06_ev": 2.5, "below_conduction_edge_in_hse06_ev": 3.15}, {"from_charge": "−1", "to_charge": "0", "above_valence_edge_in_hse06_ev": 2.93, "below_conduction_edge_in_hse06_ev": 2.73}], "u_by_charge_in_hse06_ev": {"+1": 1.58, "0": 0.7}, "states_in_hse06": [{"charge": "+2", "unpaired_electrons": 0, "lowest_of_the_charges_tried_at_fermi_levels": "below 2.46 eV", "formation_energy_in_r2scan_ev": -3.21, "correction_included_in_hse06_ev": 0.83, "bonds_of_the_added_Ti": "O at 1.67, O at 1.88, O at 1.90, O at 1.94, O at 2.37 Å", "unpaired_electrons_tried_in_either_method": [0], "starts": {"HSE06": 1, "r²SCAN": 7}, "largest_force_ev_per_angstrom": 0.025, "relaxed_positions_of_atoms_that_moved_over_0.15_angstrom": {"Ca1": [0.74, 7.93, 4.78], "Ca6": [8.49, -0.08, 8.31], "Ca9": [11.06, -0.16, 0.55], "Ca11": [0.49, 7.93, 9.77], "Mg13": [5.58, 5.45, 8.99], "Mg20": [7.91, 8.76, 2.81], "O23": [5.59, 7.19, 10.37], "O25": [2.94, 7.81, 9.1], "O27": [7.14, 4.22, 9.5], "O28": [8.85, 4.13, 3.77], "O29": [4.05, 3.33, 2.9], "O30": [1.17, 3.84, 1.75], "O31": [4.52, 8.06, 4.65], "O34": [7.17, 1.69, 8.82], "O35": [5.01, 0.83, 2.65], "O38": [9.57, 7.68, 2.1], "O39": [11.41, 6.21, 0.09], "O42": [4.52, 6.39, 6.94], "O46": [8.42, 9.59, 1.03], "O47": [2.51, 6.17, 0.52], "O50": [1.42, 7.75, 2.44], "O52": [4.64, 5.75, 3.5], "O53": [2.58, 9.9, 3.29], "O54": [8.01, 0.09, 6.15], "O57": [4.75, 4.93, 0.93], "O59": [6.53, 4.16, 2.72], "O61": [7.26, -0.65, 3.7], "O62": [11.04, 2.34, 3.13], "O63": [8.33, 7.24, 10.59], "O66": [7.09, 9.33, 9.6], "O67": [0.57, 2.04, -0.14], "O73": [-0.16, 5.48, 3.01], "O80": [2.52, 3.36, 10.83], "O81": [7.1, 6.89, 8.4], "O82": [0.19, 0.28, 2.94], "O83": [6.55, 7.52, 2.92], "O84": [6.11, 8.46, 6.6], "O86": [10.0, 6.89, 4.73], "Si92": [6.97, 7.7, 9.8], "Si99": [7.33, 7.37, 6.84], "Si100": [9.52, 8.31, 0.65], "Si101": [3.47, 5.01, -0.03], "Si105": [5.05, 7.32, 3.28], "Ti110": [0.9, 6.18, 1.54]}}, {"charge": "+1", "unpaired_electrons": 1, "carriers": "on or beside the defect", "lowest_of_the_charges_tried_at_fermi_levels": "above 2.46 eV and below 4.05 eV", "formation_energy_in_r2scan_ev": -1.28, "correction_included_in_hse06_ev": 0.31, "bonds_of_the_added_Ti": "O at 1.90, O at 1.91, O at 1.93, O at 1.95 Å", "atoms_with_most_spin": [{"atom": "Ti110", "spin": 0.89}], "unpaired_electrons_tried_in_either_method": [1], "starts": {"HSE06": 2, "r²SCAN": 10}, "largest_force_ev_per_angstrom": 0.039, "relaxed_positions_of_atoms_that_moved_over_0.15_angstrom": {"Ca1": [0.67, 7.92, 4.87], "O30": [0.97, 3.51, 1.84], "O47": [2.16, 6.3, 0.39], "O73": [-0.19, 5.46, 3.07], "Ti110": [0.73, 6.45, 1.68]}}, {"charge": "0", "unpaired_electrons": 2, "carriers": "on or beside the defect", "lowest_of_the_charges_tried_at_fermi_levels": "above 4.05 eV and below 4.74 eV", "formation_energy_in_r2scan_ev": 1.97, "bonds_of_the_added_Ti": "O at 2.02, O at 2.03, O at 2.09, O at 2.10 Å", "atoms_with_most_spin": [{"atom": "Ti110", "spin": 1.7}], "other_minima": [{"uncorrected_energy_over_this_in_hse06_ev": 0.53, "unpaired_electrons": 0}], "unpaired_electrons_tried_in_either_method": [0, 2], "starts": {"HSE06": 2, "r²SCAN": 13}, "largest_force_ev_per_angstrom": 0.013, "relaxed_positions_of_atoms_that_moved_over_0.15_angstrom": {"O30": [0.84, 3.56, 1.85], "O47": [2.38, 6.54, 0.3], "O50": [1.63, 7.97, 2.66], "O80": [2.15, 3.56, 10.85]}}, {"charge": "−1", "unpaired_electrons": 1, "carriers": "on or beside the defect", "lowest_of_the_charges_tried_at_fermi_levels": "above 4.74 eV", "formation_energy_in_r2scan_ev": 5.71, "correction_included_in_hse06_ev": 0.11, "bonds_of_the_added_Ti": "O at 1.99, O at 1.99, O at 2.00, O at 2.10 Å", "atoms_with_most_spin": [{"atom": "Ti110", "spin": 0.92}], "other_minima": [{"uncorrected_energy_over_this_in_hse06_ev": 0.59, "unpaired_electrons": 3}], "unpaired_electrons_tried_in_either_method": [1, 3], "starts": {"HSE06": 2, "r²SCAN": 19}, "largest_force_ev_per_angstrom": 0.035, "relaxed_positions_of_atoms_that_moved_over_0.15_angstrom": {"Ca1": [0.58, 7.87, 4.54], "Ca8": [2.94, 3.05, 8.75], "Ca10": [5.5, 4.57, 6.02], "Mg13": [5.29, 4.95, 10.03], "Mg16": [2.83, 6.08, 7.96], "O27": [7.08, 3.9, 9.87], "O30": [0.93, 3.15, 1.92], "O31": [4.93, 8.19, 4.64], "O47": [2.52, 6.88, 0.29], "O50": [1.64, 7.89, 2.5], "O51": [1.74, 6.36, 5.6], "O58": [3.01, 9.5, 0.6], "O60": [4.33, 8.08, 2.15], "O67": [0.52, 1.78, -0.26], "O71": [2.42, 1.04, 1.29], "O73": [-0.07, 5.38, 3.0], "O74": [3.31, 5.09, 9.63], "O78": [0.9, 5.97, 8.46], "O80": [2.43, 3.17, 10.95], "O81": [7.42, 6.85, 8.58], "O85": [5.2, 3.77, 8.23], "O87": [7.35, 3.33, 6.97], "Si91": [6.69, 3.13, 8.47], "Si95": [2.87, 8.89, 2.1], "Si101": [2.82, 5.15, 0.18], "Si102": [1.69, 2.35, 0.75], "Ti110": [1.03, 6.29, 1.47]}}], "notes_on_the_results": {"warnings": ["HSE06 often shares a hole between two O in silica, as at five of our six sites of Al there, where spin resonance finds it on one."]}}